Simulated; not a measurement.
{"material": "R-3c Ti₂O₃(11-20) on I4/mcm Hf₂Si(101)", "family": "joints between two conductors", "design": {"substrate": "Hf2Si", "film": "Ti2O3", "fit": 1}, "method": "One abrupt interface between two stoichiometric slabs in vacuum, at 0 K, with the film strained to the substrate. Indices are on the axes of each space group's standard setting. Each crystal was relaxed beforehand in r²SCAN+rVV10 in VASP. The learned potential PET-MAD ranked its faces and endings, and with D3 chose the arrangement, and but for magnetic metals and some other magnets set the film's thinning and inner displacements and each slab's far face, which DFT holds as they are. r²SCAN+rVV10 in our DFT code (PAW, 480 eV, dipole correction) relaxed up to 6 Å on each side of the interface, and the same atoms of each slab alone, for up to three pairs of endings. The values are those of the pair with the highest work of separation less the cost of its two cuts, which is the potential's less what the bare slabs gain in DFT.", "check_against_measurements": {"summary": "The works were compared with published values for 30 pairs. The 6 pairs of solid elements, whose values rest on estimated surface energies, were 0.27 J/m² off (root mean square), but the 24 of a metal on a carbide, nitride or boride, mostly measured as liquid drops and then raised by 28% (the median by which the solid metals' calculated surface energies exceed their liquids' measured surface tensions), were 1.3 J/m² too high on average, and their differences hardly beat predicting none (1.15 against 1.26 J/m²). The work functions of 41 faces, nearly all of elements, were 0.31 eV off, and 0.11 eV too low on average. Works between other compounds, and the distance, are unchecked. About a fifth of the library was added after this comparison: most of its magnets, ordered alloys and semimetals, every crystal of over 24 atoms, and those with Pr, Nd or a noble gas.", "properties": {"work of separation": {"bar": "missed, with an error in a change of 1.18 J/m², against a bar of 0.45 and 1.44 for predicting no change", "least_change_taken_as_resolved": "1.45 J/m²"}, "contact potential": {"bar": "missed, with an error in a change of 0.41 eV, against a bar of 0.30 and 0.82 for predicting no change", "least_change_taken_as_resolved": "0.45 eV"}}}, "warnings": ["Nothing tests how far the two crystals would react in time, or whether this interface could be grown. Other faces, endings or oxygen contents can give very different values."], "caution": "Some of these results are doubtful; see the notes after them.", "substrate": {"formula": "Hf2Si", "space_group": "I4/mcm", "lattice_lengths_A": [6.538, 6.538, 5.157], "face": "(101)", "cells_in_the_ending": 1, "outer_planes_before_relaxing": "Hf, Si at 0.4 Å, Hf at 0.8 Å, Hf at 2.0 Å", "on_the_relaxed_bare_face": "each element's outermost atom lies at a depth of 0.0 Å for Hf and 0.2 Å for Si", "bare_work_function_eV": 3.5}, "film": {"formula": "Ti2O3", "space_group": "R-3c", "lattice_lengths_A": [5.09, 5.09, 13.769], "face": "(11-20)", "cells_in_the_ending": 1, "outer_planes_before_relaxing": "O₃, Ti₄ at 0.9 Å, O₃ at 1.8 Å, O₃ at 2.6 Å", "on_the_relaxed_bare_face": "each element's outermost atom lies at a depth of 0.0 Å for O and 0.8 Å for Ti", "note": "The lattice lengths are the unstrained crystal's, and the bare levels the strained film's.", "bare_work_function_eV": 3.73}, "fit": "2 cells of Ti₂O₃(11-20) on 3 of Hf₂Si(101), with [1-10-1] along [1-1-1], in 81.7 Å² and 154 atoms; the film is strained by +3.9% and −2.9% in the plane and +0.1% along its normal", "values": {"work_of_separation_J_per_m2": 2.39, "shortest_distance_across_A": 1.99, "contact_potential_eV": 0.23}, "standard_errors": {}, "definitions": {"work_of_separation_J_per_m2": "The energy to part the interface into two relaxed slabs, with the film still strained.", "shortest_distance_across_A": "The shortest distance between an atom of the substrate and one of the film.", "contact_potential_eV": "The film's work function less the substrate's, on the bare faces that join."}, "search": ["the learned potential PET-MAD, with D3's dispersion, relaxed 32 placings, and has a work of separation of 2.72 J/m² for this one", "Hf₂Si ends, before relaxing and in one cell of its face, in Hf, Si at 0.4 Å, Hf at 0.8 Å, Hf at 2.0 Å", "Ti₂O₃ ends, before relaxing and in one cell of its face, in O₃, Ti₄ at 0.9 Å, O₃ at 1.8 Å, O₃ at 2.6 Å"], "other_endings": [], "bonding": "shortest distance across 1.99 Å (O–Hf, the film's atom first); contacts within 1.17 times their covalent radii and 0.7 Å of both atoms' shortest: O–Hf 11.0 per nm² at 1.99–2.30 Å, Ti–Si 6.1 per nm² at 2.53–3.01 Å, Ti–Hf 4.9 per nm² at 2.79–3.12 Å", "structure": {"cell_A": [[5.293, 0.0, 0.0], [-1.526, 15.427, 0.0], [0.0, 0.0, 38.4]], "symbols": "Hf Si Hf Hf Si Hf Hf Si Hf Hf Si Hf Hf Si Hf Hf Si Hf Hf Si Hf Hf Si Hf Hf Si Hf Hf Si Hf Hf Si Hf Hf Si Hf Hf Si Hf Hf Si Hf Hf Si Hf Hf Si Hf Hf Si Hf Hf Si Hf O O O Ti Ti Ti Ti O O O O O O Ti Ti Ti Ti O O O O O O Ti Ti Ti Ti O O O O O O Ti Ti Ti Ti O O O O O O Ti Ti Ti Ti O O O O O O Ti Ti Ti Ti O O O O O O Ti Ti Ti Ti O O O O O O Ti Ti Ti Ti O O O O O O Ti Ti Ti Ti O O O O O O Ti Ti Ti Ti O O O", "substrate_atoms": 54, "positions_from_the_learned_potential_A": [[4.27, 4.7, 7.26], [0.4, 0.24, 7.41], [1.69, 2.63, 7.96], [4.28, 2.05, 9.12], [0.37, 4.44, 9.55], [1.77, 0.08, 9.9], [1.75, 2.68, 11.18], [4.4, 3.45, 11.55], [4.52, 0.69, 11.95], [1.76, 0.08, 13.19], [3.13, 2.48, 13.56], [0.48, 3.25, 13.96], [4.51, 0.71, 15.16], [1.86, 1.48, 15.6], [3.2, 3.87, 15.94], [0.39, 3.09, 17.37], [0.58, 0.41, 17.43], [3.27, 1.03, 17.92], [0.24, 9.84, 7.26], [1.66, 5.38, 7.41], [2.94, 7.78, 7.96], [0.24, 7.19, 9.12], [1.63, 9.58, 9.55], [3.03, 5.22, 9.9], [3.0, 7.82, 11.18], [0.36, 8.59, 11.55], [0.48, 5.84, 11.95], [3.0, 5.23, 13.21], [4.39, 7.6, 13.61], [1.74, 8.39, 13.98], [0.46, 5.81, 15.26], [3.08, 6.63, 15.63], [-0.72, 8.98, 16.05], [1.8, 8.31, 17.54], [1.79, 5.44, 17.69], [4.42, 6.28, 17.98], [1.49, 14.99, 7.26], [2.91, 10.52, 7.41], [-1.1, 12.92, 7.96], [1.49, 12.34, 9.12], [2.88, 14.72, 9.55], [-1.01, 10.36, 9.9], [-1.04, 12.96, 11.18], [1.61, 13.73, 11.55], [1.74, 10.98, 11.95], [-1.02, 10.35, 13.23], [0.38, 12.74, 13.58], [3.02, 13.52, 13.94], [1.8, 11.0, 15.26], [-0.87, 11.79, 15.6], [0.59, 14.17, 15.9], [3.15, 13.47, 17.53], [3.19, 10.65, 17.67], [0.52, 11.74, 17.87], [3.3, 7.11, 31.14], [-0.45, 9.75, 30.95], [0.99, 12.19, 30.95], [1.88, 6.27, 30.3], [-0.73, 11.68, 30.13], [-0.58, 7.96, 30.3], [1.27, 10.26, 30.13], [1.33, 8.3, 29.54], [-0.02, 5.92, 29.54], [2.92, 10.97, 29.3], [0.27, 10.97, 28.62], [2.56, 5.91, 28.51], [4.04, 8.31, 28.51], [3.93, 10.22, 27.63], [2.2, 7.87, 27.78], [1.9, 11.71, 27.64], [4.4, 6.34, 27.78], [3.75, 12.23, 26.98], [2.09, 9.71, 26.98], [0.66, 7.11, 26.77], [3.3, 7.11, 26.18], [-0.48, 9.74, 25.94], [1.03, 12.19, 25.94], [1.73, 6.37, 25.15], [-0.8, 11.7, 25.21], [-0.42, 7.84, 25.15], [1.35, 10.23, 25.21], [1.42, 8.32, 24.48], [-0.09, 5.92, 24.38], [2.9, 10.97, 24.24], [0.25, 10.94, 23.64], [2.64, 5.92, 23.45], [4.04, 8.33, 23.43], [3.99, 10.19, 22.65], [2.19, 7.96, 22.67], [1.75, 11.78, 22.64], [4.38, 6.32, 22.45], [3.6, 12.19, 22.06], [2.1, 9.81, 21.99], [0.69, 7.11, 21.92], [3.14, 7.16, 21.16], [-0.52, 9.95, 20.95], [0.74, 12.16, 21.12], [1.57, 6.57, 20.14], [-1.14, 11.79, 20.18], [-0.71, 9.16, 19.15], [1.52, 10.42, 20.12], [1.17, 8.46, 19.59], [-0.32, 5.91, 19.88], [2.21, 12.48, 19.25], [2.53, 14.82, 31.14], [0.31, 2.04, 30.95], [1.75, 4.47, 30.95], [1.12, 13.98, 30.3], [0.04, 3.97, 30.13], [0.18, 0.24, 30.3], [2.03, 2.54, 30.13], [2.09, 0.59, 29.54], [-0.79, 13.63, 29.54], [3.68, 3.25, 29.3], [1.03, 3.25, 28.62], [1.8, 13.63, 28.51], [4.8, 0.6, 28.51], [4.7, 2.51, 27.63], [2.97, 0.16, 27.78], [2.67, 4.0, 27.64], [3.63, 14.05, 27.78], [4.51, 4.51, 26.98], [2.85, 1.99, 26.98], [-0.11, 14.82, 26.77], [2.54, 14.82, 26.18], [0.28, 2.03, 25.94], [1.79, 4.47, 25.94], [0.97, 14.09, 25.15], [-0.04, 3.98, 25.21], [0.34, 0.13, 25.15], [2.12, 2.52, 25.21], [2.19, 0.61, 24.39], [-0.86, 13.6, 24.46], [3.69, 3.24, 24.22], [1.05, 3.26, 23.62], [1.8, 13.66, 23.41], [4.83, 0.61, 23.4], [4.79, 2.47, 22.62], [3.0, 0.19, 22.6], [2.58, 4.03, 22.62], [3.69, 14.09, 22.68], [4.44, 4.41, 21.97], [2.94, 2.11, 21.93], [-0.06, 14.75, 21.63], [2.7, 14.78, 21.1], [0.41, 2.08, 20.93], [1.79, 4.54, 20.89], [1.2, 14.04, 20.03], [-0.02, 3.97, 20.09], [0.45, 0.27, 20.03], [2.26, 2.66, 20.04], [2.42, 0.62, 19.76], [-0.53, 13.34, 19.12], [4.02, 2.89, 18.94]], "relaxed_positions_A": [[4.27, 4.7, 7.26], [0.4, 0.24, 7.41], [1.69, 2.63, 7.96], [4.28, 2.05, 9.12], [0.37, 4.44, 9.55], [1.77, 0.08, 9.9], [1.75, 2.68, 11.18], [4.4, 3.45, 11.55], [4.52, 0.69, 11.95], [1.75, 0.07, 13.21], [3.12, 2.47, 13.57], [0.48, 3.23, 13.97], [4.5, 0.7, 15.17], [1.85, 1.48, 15.61], [3.2, 3.85, 15.96], [0.4, 3.08, 17.4], [0.55, 0.41, 17.44], [3.25, 1.05, 17.96], [0.24, 9.84, 7.26], [1.66, 5.38, 7.41], [2.94, 7.78, 7.96], [0.24, 7.19, 9.12], [1.63, 9.58, 9.55], [3.03, 5.22, 9.9], [3.0, 7.82, 11.18], [0.36, 8.59, 11.55], [0.48, 5.84, 11.95], [3.0, 5.22, 13.23], [4.38, 7.6, 13.61], [1.74, 8.38, 13.98], [0.47, 5.81, 15.25], [3.1, 6.61, 15.62], [-0.72, 8.96, 16.04], [1.8, 8.31, 17.5], [1.85, 5.44, 17.7], [4.46, 6.3, 17.97], [1.49, 14.99, 7.26], [2.91, 10.52, 7.41], [-1.1, 12.92, 7.96], [1.49, 12.34, 9.12], [2.88, 14.72, 9.55], [-1.01, 10.36, 9.9], [-1.04, 12.96, 11.18], [1.61, 13.73, 11.55], [1.74, 10.98, 11.95], [-1.03, 10.35, 13.24], [0.36, 12.73, 13.6], [3.01, 13.5, 13.94], [1.79, 10.99, 15.27], [-0.88, 11.78, 15.61], [0.58, 14.16, 15.92], [3.14, 13.46, 17.55], [3.21, 10.63, 17.69], [0.52, 11.79, 17.92], [3.27, 7.1, 31.18], [-0.48, 9.74, 30.99], [0.96, 12.17, 30.99], [1.86, 6.26, 30.33], [-0.75, 11.67, 30.17], [-0.61, 7.94, 30.34], [1.24, 10.24, 30.17], [1.3, 8.29, 29.58], [-0.05, 5.91, 29.58], [2.89, 10.95, 29.34], [0.24, 10.96, 28.66], [2.54, 5.9, 28.55], [4.02, 8.3, 28.55], [3.91, 10.21, 27.67], [2.18, 7.86, 27.82], [1.88, 11.7, 27.68], [4.37, 6.33, 27.81], [3.72, 12.22, 27.01], [2.06, 9.69, 27.02], [0.63, 7.09, 26.81], [3.28, 7.1, 26.21], [-0.5, 9.73, 25.98], [1.01, 12.17, 25.98], [1.71, 6.36, 25.19], [-0.83, 11.69, 25.25], [-0.45, 7.83, 25.19], [1.33, 10.22, 25.25], [1.38, 8.31, 24.48], [-0.11, 5.89, 24.43], [2.88, 10.96, 24.3], [0.23, 10.92, 23.67], [2.57, 5.91, 23.49], [4.01, 8.3, 23.44], [3.97, 10.17, 22.7], [2.16, 7.91, 22.68], [1.72, 11.76, 22.66], [4.34, 6.35, 22.55], [3.57, 12.16, 22.08], [2.09, 9.79, 22.02], [0.66, 7.09, 21.9], [3.13, 7.1, 21.17], [-0.62, 9.9, 20.97], [0.7, 12.12, 21.14], [1.58, 6.57, 20.13], [-1.26, 11.78, 20.21], [-0.63, 9.17, 19.15], [1.49, 10.41, 20.14], [1.23, 8.46, 19.57], [-0.3, 5.89, 19.83], [2.17, 12.48, 19.26], [2.51, 14.81, 31.18], [0.28, 2.03, 30.99], [1.73, 4.46, 30.99], [1.1, 13.97, 30.33], [0.01, 3.95, 30.17], [0.16, 0.23, 30.34], [2.01, 2.53, 30.17], [2.06, 0.58, 29.58], [-0.81, 13.62, 29.58], [3.66, 3.24, 29.34], [1.01, 3.24, 28.66], [1.77, 13.61, 28.55], [4.78, 0.58, 28.55], [4.67, 2.5, 27.67], [2.94, 0.15, 27.82], [2.64, 3.98, 27.68], [3.61, 14.04, 27.81], [4.49, 4.5, 27.01], [2.83, 1.98, 27.02], [-0.13, 14.81, 26.81], [2.51, 14.81, 26.21], [0.26, 2.01, 25.98], [1.77, 4.46, 25.98], [0.95, 14.07, 25.19], [-0.07, 3.97, 25.25], [0.32, 0.11, 25.19], [2.09, 2.5, 25.25], [2.15, 0.59, 24.42], [-0.88, 13.59, 24.48], [3.67, 3.23, 24.27], [1.02, 3.24, 23.64], [1.78, 13.65, 23.44], [4.8, 0.57, 23.43], [4.78, 2.45, 22.66], [2.96, 0.17, 22.62], [2.55, 4.04, 22.67], [3.66, 14.07, 22.71], [4.38, 4.39, 21.98], [2.93, 2.1, 21.98], [-0.1, 14.74, 21.67], [2.66, 14.75, 21.14], [0.39, 2.03, 20.96], [1.73, 4.48, 20.94], [1.17, 14.06, 20.03], [-0.05, 3.97, 20.15], [0.43, 0.17, 20.05], [2.21, 2.6, 20.11], [2.43, 0.62, 19.8], [-0.59, 13.31, 19.18], [4.02, 2.89, 18.96]], "largest_force_eV_per_A": 0.027}, "notes_on_the_results": {"warnings": ["The joined cell has rearranged, moving an atom of O in Ti₂O₃ by 1.7 Å, and another search could end elsewhere.", "The crystals have begun to react or mix, and the values include that. These atoms have lost at least half of their shortest bonds to their own crystal, and are bonded to the other: 1 Ti of Ti₂O₃ (from O to Si)."]}, "run_times": ["structure search with the learned potential PET-MAD and D3 (154 atoms): 288 s on 16 vCPUs (Intel Xeon).", "r²SCAN+rVV10 relaxation of a slab in our DFT code, 3 runs (54 to 154 atoms): 155 to 1,535 s each on 16 vCPUs (Intel Xeon).", "r²SCAN+rVV10 single point of a slab in our DFT code, 3 runs (54 to 154 atoms): 73 to 302 s each on 16 vCPUs (Intel Xeon)."]}